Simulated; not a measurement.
{"formula": "Mg4PdPt2", "space_group": "R-3m", "property": "optical response and colour of a metal", "method": {"name": "r²SCAN", "program": "dft", "known_error": "In our tests on 21 metals, its reflectance near 633 nm missed the measured one by 4 percentage points in the median, but by 19 to 28 in copper, TiN and AuAl₂, and in an earlier test by 38 in VN."}, "notes": ["The spectrum is that of independent particles, without local fields or spin–orbit coupling. The free electrons' damping isn't calculated, but taken as 0.1 eV. The transitions between bands are smeared by 0.1 eV, and their lifetimes, which would smooth peaks and dips, are left out.", "A reflectance is a flat surface's at normal incidence, and the colour is that of its mirror reflection in daylight. They and ε are means over polarisations. The film is free-standing and has that mean ε, and the sunlight is AM1.5G. The sphere is far smaller than the wavelength, and a value for a range is a mean over photon energy.", "The lowest plasmon is taken as the first energy at which ε₁ rises through zero with an ε₂ under 2, or under 5 if that zero is sharp. The strongest peak of energy loss can lie far higher."], "values": {"unscreened_plasma_energy_of_free_electrons_eV": 5.49, "least_unscreened_plasma_energy_over_polarisations_eV": 5.02, "polarisation_of_plasmon_and_onset": "across c", "lowest_plasmon_eV": 7.05, "interband_onset_eV": null, "reflectance_percent": {"450 nm": 63, "550 nm": 65, "633 nm": 68, "650 nm": 69}, "permittivity_at_633_nm": {"ε1": -12, "ε2": 14}, "interband_ε2": {"0.5 eV": 35, "0.75 eV": 60, "1 eV": 60, "1.25 eV": 35, "1.5 eV": 20, "2 eV": 14, "3 eV": 7.5, "5 eV": 3.6}, "plasmonic_quality_−ε1/ε2_at_633_nm": 0.83, "colour_CIELAB": {"L*": 85, "a*": 1, "b*": 2, "C*": 3}, "sunlight_absorbed_by_an_opaque_piece_percent": 29, "daylight_through_a_10_nm_film_percent": 30, "width_of_hyperbolic_range_eV": 0.0, "absorption_of_a_small_sphere_in_water_um2_per_um3": {"400 to 700 nm": 21, "700 to 1350 nm": 3.5}, "mean_interband_ε2_from_800_to_2500_nm": 45}, "structure": {"cell": {"a": 4.453, "c": 21.351}, "sites": [["Mg", "6c", 0, 0, 0.1286], ["Mg", "6c", 0, 0, 0.3814], ["Pd", "3a", 0, 0, 0], ["Pt", "6c", 0, 0, 0.254]], "relaxed_in": "r²SCAN", "starting_structure": "a calculated one from the Alexandria database"}, "ground_state": {"method": "r²SCAN", "program": "dft", "energy_above_hull_meV_per_atom": 20, "magnetic_order": "none"}, "notes_on_the_results": {"notes": ["The free electrons' plasma energy is 5.49 eV (5.7 across c and 5.0 along c). The plasmon is given for light polarised across c, where the crystal conducts best. With the transitions between bands, the lowest plasmon lies at 7.05 eV, where that polarisation's ε₁ rises through zero and ε₂, with the free electrons' part, is 1.7. By axis, the lowest plasmons are: 7.05 eV across c and 7.02 eV along c.", "Up to 8 eV, the mean ε₂ of the transitions between bands has a local peak of 64 at 0.9 eV. For light polarised across c, the ε₂ of the transitions between bands is already over 1 at 0.3 eV, the lowest energy that is looked at, so no onset is given. A clear window, in which it stays under 1 just above the plasmon, is looked for only where the plasmon lies under 5 eV.", "The absorption of a small sphere of it in water has no strong, clear peak between 0.5 and 5 eV, but rises to 122 μm² per μm³ by 5 eV. The sphere's plasmon needs ε₁ near −3.5 and a small ε₂."]}, "run_times": {"this_property": ["r²SCAN single point with independent-particle optics (7 atoms, 500 k-points, 101 bands, k·p interpolation between the k-points): 59 s on 4 vCPUs (AMD EPYC)."]}}